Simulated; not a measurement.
{"formula": "Ca2HoUO6", "space_group": "R3", "property": "relaxed structure and formation energy", "method": {"name": "r²SCAN+U (U = 1 eV on uranium)", "program": "our DFT code", "known_error": "On oxides and halides of Ce and uranium in our tests, it missed measured formation enthalpies by 0.04 eV per atom on average."}, "notes": ["A learned potential took the relaxation's first steps, and DFT finished it. No distortion of lower symmetry was looked for, except any that an order of spins or orbitals brings, so the crystal may be unstable against one.", "The values with spin–orbit coupling rest on a further run, with no atom moved and the spins started along c. All the others leave it out.", "The hull is built from a list of measured and predicted phases of these elements, in the same method. Most of those were relaxed by a learned potential and then loosely by DFT, which in a few left the potential's cell as it was.", "The energies of the metals with a U, and of O₂, F₂ and Cl₂, each have a shift that is fitted to measured formation enthalpies.", "A label such as Ca1 counts that element's sites, in the structure's order.", "Our list of phases has no other structure of this formula, so none was compared.", "Ho is calculated as trivalent, with its 4f electrons held in the core, so their moment and levels are left out. Its PAW file is pslibrary's, regenerated with an added f projector that was set by agreement with VASP.", "Holding 4f in the core leaves false steps in formation energy from one lanthanide to the next. In our tests against measurement, and relative to La₂O₃, the sesquioxides in plain r²SCAN are bound too weakly by 0.4 eV for each Pr, 0.25 for Nd and 0.1 for Sm, and too strongly by up to 0.1 for Tb to Er and 0.2 for Tm. Gd's and Lu's, with 4f in the valence, are 0.15 and 0.2 too weak on that scale. The steps are smaller in alloys. The energy above the hull mostly cancels these steps. A frozen 4f shell overstates the lanthanides' contraction. In our r²SCAN tests against measured cells, insulators' volumes were typically 2% too large with Pr or Nd and 1 to 2% too small with Dy to Tm, against 0.5% too large with Y, La or Lu.", "The moments on uranium are the spins alone, without the orbital moment, which opposes the spin and is usually as large or larger. The real moments on uranium, and their order, may be quite different, or they may vanish.", "Uranium has no stable isotope, so this crystal is radioactive.", "The formation energy isn't corrected for spin–orbit coupling.", "In our tests on UO₂, CeO₂ and CeF₃, the gap in r²SCAN+U was about 1 to 3 eV too narrow (against the measured gaps in Chen and Kaltsoyannis, J. Phys. Chem. C 126, 11426, 2022; Lukens et al., Chemical Science, 2023; and Itoh et al., Journal of Luminescence, 2009).", "With spin–orbit coupling a gap in r²SCAN+U is usually too narrow, so it needn't be nearer the real one than the gap without.", "Its values with spin–orbit coupling are our DFT code's without it, plus the changes that VASP finds in r²SCAN+U, since our DFT code can't add it with our PAW files that hold 4f electrons in the core.", "r²SCAN+U can choose the wrong magnetic order, or give one to a crystal that really has none."], "caution": "Some of these results are doubtful; see the notes after them.", "structure": {"cell": {"a": 5.817, "c": 14.93}, "sites": [["Ca", "3a", 0, 0, 0], ["Ca", "3a", 0, 0, 0.4966], ["Ho", "3a", 0, 0, 0.2188], ["U", "3a", 0, 0, 0.7148], ["O", "9b", 0.0578, 0.3494, 0.7845], ["O", "9b", 0.0637, 0.6982, 0.2879]], "relaxed_in": "r²SCAN+U (U = 1 eV on uranium)", "before_relaxation": {"source": "a calculated one from the Alexandria database", "space_group": "R3", "cell": {"a": 5.853, "c": 15.062}, "sites": [["Ca", "3a", 0, 0, 0], ["Ca", "3a", 0, 0, 0.4964], ["Ho", "3a", 0, 0, 0.2187], ["U", "3a", 0, 0, 0.7143], ["O", "9b", 0.0579, 0.3474, 0.7845], ["O", "9b", 0.0646, 0.6993, 0.2884]]}}, "values": {"formation_energy_eV_per_atom": -3.623, "energy_above_hull_meV_per_atom": 2, "band_gap_eV": 2.77, "gap_is_direct": true, "least_direct_gap_eV": 2.77, "density_g_per_cm3": 6.59, "volume_Å3_per_atom": 14.58, "magnetic_order_without_4f_moments": "ferromagnetic", "kind_of_order_is_decided_in_this_method": false, "net_moment_without_4f_moments_μB_per_formula_unit": 1.0, "band_gap_with_spin_orbit_eV": 2.43, "dimensions_of_bonding": 3, "is_polar": true, "nearest_neighbours_Å": {"U–O": 2.15, "Ho–O": 2.22, "Ca–O": 2.32}, "neighbours": {"Ca1": "6 O (3 at 2.32 and 3 at 2.47 Å) [CaO₆ octahedron, angles 75 to 112°]", "Ca2": "6 O (3 at 2.33 and 3 at 2.50 Å) [CaO₆ octahedron, angles 71 to 112°]", "Ho": "6 O (3 at 2.22 and 3 at 2.30 Å) [HoO₆ octahedron, angles 82 to 100°]", "U": "6 O (3 at 2.15 and 3 at 2.17 Å) [UO₆ octahedron, angles 83 to 99°]", "O1": "1 U at 2.15 Å, 1 Ho at 2.30 Å and 2 Ca at 2.33 and 2.47 Å", "O2": "1 U at 2.17 Å, 1 Ho at 2.22 Å and 2 Ca at 2.32 and 2.50 Å"}, "shortest_distances_of_other_pairs_Å": {"Ca–U": 3.26, "Ca–Ho": 3.27}, "lowest_mixture_of_other_formulas": [{"formula": "Ca2U2O7", "space_group": "P-1", "share_of_atoms": 0.55, "formation_energy_eV_per_atom": -3.559, "structure_is_by_analogy": true}, {"formula": "Ho2O3", "space_group": "Ia-3", "share_of_atoms": 0.25, "formation_energy_eV_per_atom": -4.035, "structure_is_from": "the Materials Project"}, {"formula": "CaO", "space_group": "Fm-3m", "share_of_atoms": 0.2, "formation_energy_eV_per_atom": -3.293, "structure_is_from": "the Materials Project"}], "energy_above_that_mixture_meV_per_atom": 2}, "notes_on_the_results": {"notes": ["Through its 6 O, Ca1 shares a face with 1 Ho, edges with 3 U, and corners with 6 Ca (Ca–O–Ca 120 to 122°) and 3 Ho. Through its 6 O, Ca2 shares a face with 1 U, edges with 3 Ho, and corners with 6 Ca (Ca–O–Ca 120 to 122°) and 3 U. Through its 6 O, Ho shares a face with 1 Ca, edges with 3 Ca, and corners with 3 Ca and 6 U. Through its 6 O, U shares a face with 1 Ca, edges with 3 Ca, and corners with 3 Ca and 6 Ho.", "The formation energy is relative to fcc Ca, hcp Ho (taken without spin, though weak 5d moments would lower that metal by about 20 meV per atom in r²SCAN with 4f frozen), uranium's fitted energy and O₂'s fitted energy.", "The relaxed crystal is itself among the listed phases, one from Alexandria.", "The magnetic order is undecided, since the lowest states are too close to rank with confidence.", "The gap depends on the order: in r²SCAN+U and on the same k-points, another state, with opposed spins and no net moment, has a gap that is 0.09 eV wider.", "Occupations of the f shells' natural orbitals, out of 1 for each spin, with U = 1 eV on uranium: U, majority 0.99, 0.23, 0.22 × 2, 0.08 × 3 and minority 0.17 × 3, 0.08 × 3, 0.00. These 5f orbitals are found without spin–orbit coupling, which would mix them, so the real states are combinations of them.", "The electrons with a U may settle in several states, and this is the lowest that a search found in this cell.", "The band gap is direct, at a point near k = (0, 0, 1.18). Both edges of the gap belong to the majority spin. The valence bands are as high at the zone-boundary point k = (0, 0, 1.5), to within 0.01 eV. Here k is in the reciprocal axes of the conventional cell.", "In VASP's r²SCAN+U, the gap with spin–orbit coupling is 2.41 eV, against 2.75 eV without it. Its band edges weren't searched for again with spin–orbit coupling, so its gap with that may be too wide. VASP's runs for spin–orbit coupling didn't start from its filling of the orbitals, and with a U they may have ended in others."]}, "run_times": {"relaxation_and_ground_state": ["The learned potential PET-OMat, first guess at the structure, which DFT may not use (10 atoms): 11 s on 4 vCPUs (Intel Xeon).", "Our DFT code, r²SCAN+U single point, 7 runs: from 13 s (10 atoms, 4×4×4 k-mesh, light settings) to 42 s (10 atoms, 4×4×4 k-mesh, spin-polarised) on 4 vCPUs (Intel Xeon), summing to 3.1 min.", "Our DFT code, r²SCAN+U single point, 5 runs (spin-polarised): from 15 s (20 atoms, 32 k-points, light settings) to 60 s (20 atoms, 196 k-points) on 16 vCPUs (Intel Xeon), summing to 2.8 min.", "Our DFT code, r²SCAN+U search for the lowest filling of the orbitals, 2 runs (10 atoms, 16 k-points, spin-polarised, light settings): 17 to 23 s each on 4 vCPUs (Intel Xeon).", "Our DFT code, r²SCAN+U relaxation (10 atoms, 4×4×4 k-mesh, spin-polarised, 7 steps): 32 s on 16 vCPUs (Intel Xeon).", "Our DFT code, r²SCAN+U single point with band energies, 2 runs (10 atoms, 392 k-points, spin-polarised): 32 s (bands at 83 k-points) and 32 s (bands at 27 k-points) on 16 vCPUs."]}}